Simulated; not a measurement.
{"formula": "Zr2NbPt", "space_group": "P4/mmm", "property": "orbital make-up of the electronic states", "method": {"name": "r²SCAN, with Löwdin's projections of the states", "program": "our DFT code", "known_error": "In our tests on 61 crystals, our DFT code and VASP agreed within 0.05 eV on a centre and 1 point on a share nine times in ten, but another choice of orbitals often changes a share by 10 to 60% of itself, and typically moves a centre by 0.1 eV, or by 0.3 for an early metal's d and 0.7 for a metal's p."}, "notes": ["Our DFT code projects the states on free atoms' orbitals, made orthogonal by Löwdin's method, and our own script averages over energy, so counts and shares are approximate.", "A shell's centre is the mean energy of the middle 80% of its filled states, over all its element's atoms, and its marks are the means around their 10% and 90% points. Its count includes its share of the bonds, so a formally empty shell has one too.", "Energies are from the Fermi level, and states are counted down to −12 eV, or −17 for Zr 4d and Nb 4d. A shell may have gaps between its marks, so its centre is a mean and needn't be a level. Weight in a distant band can pull a mark far out, and the centre too.", "Densities of states are of both spins, and are converged to about 5%, except beside narrow peaks and in dips. Those at the Fermi level are averaged over about 0.1 eV, so beside a steep edge they take in its tail.", "The rest of the states lies in shells that aren't named, such as most elements' outer s, or in no orbital, as between the atoms. Most metals' empty p shells aren't projected on, so their neighbours' counts and shares take in part of that weight.", "These states are calculated without spin–orbit coupling, which would split Pt 5d."], "values": {"filled_shells": {"Zr 4d": {"electrons_per_atom": 3.0, "centre_eV": -2.0, "lower_mark_eV": -4.6, "upper_mark_eV": -0.4}, "Nb 4d": {"electrons_per_atom": 4.4, "centre_eV": -1.34, "lower_mark_eV": -3.1, "upper_mark_eV": -0.3}, "Pt 5d": {"electrons_per_atom": 8.9, "centre_eV": -3.94, "lower_mark_eV": -4.8, "upper_mark_eV": -2.1}}, "states_at_the_fermi_level_per_eV_per_atom": 0.75, "mean_states_per_eV_per_atom_in_ranges_from_the_fermi_level": {"−1.5 to 0 eV": 1.15, "−0.3 to 0 eV": 0.86, "0 to 0.3 eV": 0.72, "0 to 1.5 eV": 0.85}, "shares_at_the_fermi_level_percent": {"Zr 4d": 44, "Nb 4d": 36, "Pt 5d": 6, "the rest": 14}, "states_at_the_fermi_level_per_eV_per_atom_of_its_element": {"Zr 4d": 0.67, "Nb 4d": 1.07, "Pt 5d": 0.18}}, "structure": {"cell": {"a": 3.389, "c": 6.705}, "sites": [["Zr", "2g", 0, 0, 0.255], ["Nb", "1c", 0.5, 0.5, 0], ["Pt", "1d", 0.5, 0.5, 0.5]], "relaxed_in": "r²SCAN", "starting_structure": "a calculated one from the Alexandria database"}, "ground_state": {"method": "r²SCAN", "program": "our DFT code", "energy_above_hull_meV_per_atom": 64, "magnetic_order": "none"}, "notes_on_the_results": {"notes": ["Within 1.5 eV of the Fermi level the density of states, per eV and atom and averaged over about 0.1 eV, is highest (1.45) at −1.35 eV. It stays above half of that from −1.93 to +0.08 eV, which reaches beyond those 1.5 eV. Within 1.5 eV of the Fermi level it is lowest (0.57) at the upper end of that range."]}, "run_times": {"this_property": ["Our DFT code, r²SCAN single point with density of states (4 atoms, 726 k-points, 3,610-point k-mesh for the density of states): 24 s on 4 vCPUs (AMD EPYC)."]}}